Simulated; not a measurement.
{"formula": "SrMnIrAs2", "space_group": "I-4m2", "property": "electric field gradients and quadrupole couplings", "method": {"name": "r²SCAN", "program": "dft", "known_error": "These runs use the DFT code's usual PAW data, as the ground state did."}, "notes": ["The gradients are for atoms at rest. Vzz is the tensor's principal value of largest size. A coupling is the size of eQVzz/h, for the isotope's tabulated quadrupole moment Q (Stone, IAEA, INDC(NDS)-0833, 2021).", "Spin–orbit coupling is left out, which can move the gradients at and beside Ir. In our tests it moved some heavy elements' by next to nothing, and Bi's in Bi₂Se₃ by over half.", "The remaining notes are on the crystal's structure and ground state.", "r²SCAN can give a metal moments that are too large, or that the real one lacks, and can choose the wrong order."], "caution": "Some of these results are doubtful; see the notes after them.", "values": {"sites": {"Sr": {"Vzz_1e21_V_per_m2": -1.66, "asymmetry": 0.27, "isotope": "87Sr", "quadrupole_coupling_size_MHz": 12.3, "highest_NQR_line_MHz": 2.03}, "Mn": {"Vzz_1e21_V_per_m2": 2.11, "asymmetry": 0.37, "isotope": "55Mn", "quadrupole_coupling_size_MHz": 16.8, "highest_NQR_line_MHz": 4.92}, "Ir": {"Vzz_1e21_V_per_m2": 8.87, "asymmetry": 0.01, "Vzz_axis": "along c", "isotope": "191Ir", "quadrupole_coupling_size_MHz": 175, "highest_NQR_line_MHz": 87.5}, "As": {"Vzz_1e21_V_per_m2": -11.3, "asymmetry": 0.47, "isotope": "75As", "quadrupole_coupling_size_MHz": 84.6, "highest_NQR_line_MHz": 43.8}}}, "structure": {"cell": {"a": 4.012, "c": 12.526}, "sites": [["Sr", "2a", 0, 0, 0], ["Mn", "2c", 0, 0.5, 0.25], ["Ir", "2d", 0, 0.5, 0.75], ["As", "4e", 0, 0, 0.368]], "relaxed_in": "r²SCAN", "starting_structure": "a calculated one from the Open Quantum Materials Database"}, "ground_state": {"method": "r²SCAN", "program": "dft", "energy_above_hull_meV_per_atom": 98, "magnetic_order": "antiferromagnetic"}, "notes_on_the_results": {"notes": ["By Löwdin's projections in the DFT code, Ir's d orbitals hold 8.13 electrons, and dxy + dx²−y² − (dxz + dyz)/2 − dz² is +0.04, with z along the axis of Vzz. These counts move charge from anions to cations, so they compare only between sites with like neighbours, and to about 0.03 electron. A positive imbalance makes Vzz more positive, but uneven p orbitals, which aren't counted, often outweigh it.", "The gradient at Ir is less sure than the known error says.", "At Sr, Mn and As, a coarser mesh of k-points may change the gradient by up to a quarter, or by 0.04 × 10²¹ V/m² where it is small.", "The gradients are those of the magnetic state, whose order, uneven filling of the orbitals or slight distortion can give a site a gradient or an asymmetry that the structure's symmetry forbids. Where it makes a site's atoms differ, the largest is given. Vzz runs from −11.3 to −8.5 at As. An NQR line leaves out the hyperfine field of that order, which would split it.", "The remaining notes are on the crystal's structure and ground state.", "In its magnetic order, a distortion shifts atoms by up to 0.02 Å, which is averaged out in the structure that is given."]}, "run_times": {"this_property": ["r²SCAN single point with electric field gradients (10 atoms, 1,920 k-points, spin-polarised): 6.3 min on 16 vCPUs (Intel Xeon).", "r²SCAN single point with electric field gradients on a coarser k-mesh as a check (10 atoms, 972 k-points, spin-polarised): 69 s on 16 vCPUs (Intel Xeon).", "r²SCAN single point (10 atoms, 480 k-points, spin-polarised): 26 s on 16 vCPUs (AMD EPYC).", "Together these used 2.1 vCPU-hours."]}}